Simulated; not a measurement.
{"formula": "C6H20BGaO", "space_group": "P-1", "property": "band gap", "method": {"name": "HSE06, without phonons or spin–orbit coupling, but for the values that name the coupling", "program": "dft", "known_error": "In our tests on crystals of molecules or rare-gas atoms, HSE06's gap was 2 to 4.6 eV narrower than our G₀W₀'s and 3.8 narrower than one measured band gap, though 0.3 above one edge of absorption."}, "notes": ["HSE06's band edges were sought on its k-mesh, at points where the ground state's bands lie at or near their edges, and where its own levels pointed to a narrower gap. So a place that symmetry doesn't fix is usually taken from those bands, and is only rough.", "Coordinates of k are in the reciprocal axes of the conventional cell."], "values": {"band_gap_eV": 7.05, "gap_type": "indirect, but nearly direct", "valence_top_at": "near k = (0.33, 0.16, 0)", "conduction_bottom_at": "Γ", "least_direct_gap_eV": 7.08, "least_direct_gap_at": "Γ", "band_gap_with_spin_orbit_eV": 7.05}, "structure": {"cell": {"a": 7.304, "b": 7.628, "c": 10.194, "alpha": 81.4, "beta": 74.3, "gamma": 63.16}, "sites": [["Ga", "2i", 0.2061, 0.3516, 0.2473], ["H", "2i", 0.0806, 0.5414, 0.724], ["H", "2i", 0.0337, 0.8811, 0.381], ["H", "2i", 0.0749, 0.7109, 0.0611], ["H", "2i", 0.0818, 0.1578, 0.2619], ["H", "2i", 0.115, 0.8922, 0.1234], ["H", "2i", 0.1414, 0.6841, 0.8406], ["H", "2i", 0.1591, 0.6401, 0.4466], ["H", "2i", 0.2133, 0.7122, 0.6326], ["H", "2i", 0.1905, 0.3328, 0.5049], ["H", "2i", 0.2415, 0.0025, 0.7137], ["H", "2i", 0.2615, -0.0163, 0.8837], ["H", "2i", 0.2787, 0.1851, 0.7783], ["H", "2i", 0.2403, 0.391, -0.0118], ["H", "2i", 0.364, 0.1054, 0.4281], ["H", "2i", 0.3787, 0.8428, 0.2216], ["H", "2i", 0.4041, 0.7952, 0.3924], ["H", "2i", 0.4441, 0.2969, 0.4058], ["H", "2i", 0.4115, 0.1531, 0.0353], ["H", "2i", 0.5012, 0.5974, 0.2834], ["H", "2i", 0.478, 0.3514, 0.0278], ["B", "2i", 0.0901, 0.6995, 0.7351], ["C", "2i", 0.0347, 0.7962, 0.1499], ["C", "2i", 0.1634, 0.7357, 0.3566], ["C", "2i", 0.2008, 0.0877, 0.8027], ["C", "2i", 0.3103, 0.2643, 0.4139], ["C", "2i", 0.3741, 0.7431, 0.3099], ["C", "2i", 0.3478, 0.309, 0.0551], ["O", "2i", 0.1224, 0.655, 0.2537]], "relaxed_in": "r²SCAN+rVV10", "starting_structure": "a measured one from the Crystallography Open Database"}, "ground_state": {"method": "r²SCAN+rVV10", "program": "dft", "energy_above_hull_meV_per_atom": 168, "band_gap_eV": 6.09, "magnetic_order": "none"}, "notes_on_the_results": {"notes": ["At their nearest, the two edges' k-points lie 0.30 Å⁻¹ apart.", "Spin–orbit coupling doesn't change the gap in r²SCAN on this structure, and so is taken not to change HSE06's.", "The remaining notes are on the crystal's structure and ground state.", "Its volume ends 10% smaller than in the measured structure from which it began. The calculation leaves out thermal and zero-point expansion."]}, "run_times": {"this_property": ["HSE06 single point with band energies (58 atoms, 12 k-points, bands at 7 k-points): 31 s on 16 vCPUs (AMD EPYC).", "r²SCAN single point, 2 runs (58 atoms): 11 s (24 k-points) and 15 s (90 k-points) on 16 vCPUs (AMD EPYC).", "r²SCAN single point with band energies, 2 runs (58 atoms, 24 k-points): 10 s (bands at 22 k-points) and 20 s (bands at 87 k-points) on 16 vCPUs (AMD EPYC).", "r²SCAN+SOC single point with band energies (58 atoms, 24 k-points, with a search for the band edges over many further k-points): 22 s on 16 vCPUs (AMD EPYC).", "Together these used 29 vCPU-minutes.", "Of these, the runs added for a study of the band edges with spin–orbit coupling (methods run: r²SCAN, r²SCAN+SOC) used 21 vCPU-minutes.", "A calculation may also rest on runs that weren't added for it."]}}